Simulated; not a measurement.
{"material": "amorphous Hf₇₁Y₁₉Si₁₀ oxide", "family": "amorphous high-κ oxides", "design": {"base": "Hf", "second": "Y", "second_percent": 19, "third": "Si", "third_percent": 10, "fourth": null, "fourth_percent": 0, "nitrogen": 0}, "nominal_atomic_percent": {"Hf": 24.44, "O": 65.58, "Si": 3.44, "Y": 6.54}, "method": "One cell of this glass, which learned potentials quenched from the melt and DFT then relaxed. One cell's values scatter about the glass's. Springs kept the hot anions from pairing. So fast a quench leaves more disorder than a real glass has, and the composition may really crystallise or unmix. VASP then calculated the cells in r²SCAN+rVV10 at one k-point, without spin. A cell counts as relaxed if no force is over 0.15 eV/Å. A learned potential proposes how the ions follow a strain or a field, and directions in which it slides are pinned. That can leave one cell's modulus a fifth too high. The moduli are Voigt's averages, an upper bound. Neighbours are counted within 1.32 times the cation's usual distance to its three nearest anions, and their means are over the cations. The mean bond length averages each kind of bond's median. The formation energy is from the elements' crystals and molecules, whose runs had their own cutoff and k-meshes, with no correction. The electrons' responses are plain r²SCAN's. The spectrum is of independent electrons on a finer mesh, with the empty bands raised by HSE06's shift. Tauc's line is fitted where α is 30,000 to 200,000 per cm, and no gap is given where it ends well below the cells' lowest transitions. The index is at 633 nm, from ε∞ in a finite field, with that spectrum's dispersion.", "check_against_measurements": {"summary": "Against measurements on dense films and bulk glasses of oxides and oxynitrides, this method's mean error, and its root-mean-square error in a change, were: density 1% low and 5% (45 cases); Young's modulus 18% low and 21% (29 cases); index 1% high and 3% (34 cases); dielectric constant κ 3% low and 37% (76 cases); Tauc gap 13% low and 23% (31 cases, and 1 with no value). Over amorphous materials of all sorts, they were 1% high and 2% for 50 bond lengths, and 1% high and 13% for 53 coordination numbers. No formation energy or thermal conductivity was compared.", "properties": {"density": {"bar": "met", "least_change_taken_as_resolved": "12%"}, "Young's modulus": {"bar": "missed, with an error in a change of 21% (23% among films), against a bar of 11% and 64% for predicting no change", "least_change_taken_as_resolved": "26%"}, "refractive index": {"bar": "missed, with an error in a change of 4.1% among films, against a bar of 3.5% and 19% for predicting no change", "least_change_taken_as_resolved": "7%"}, "dielectric constant κ": {"bar": "missed, with an error in a change of 37% (45% among films), against a bar of 15% and 90% for predicting no change", "least_change_taken_as_resolved": "57%"}, "Tauc gap": {"bar": "missed, with an error in a change of 23%, against a bar of 9% and 39% for predicting no change", "least_change_taken_as_resolved": "26%"}, "mean bond length": {"bar": "missed, with an error in a change of 2.7% among films, against a bar of 2% and 22% for predicting no change", "least_change_taken_as_resolved": "4%"}, "mean coordination number": {"bar": "missed, with an error in a change of 13% (15% among films), against a bar of 10% and 69% for predicting no change", "least_change_taken_as_resolved": "17%"}}}, "atoms_in_the_cell": {"Hf": 24, "O": 65, "Si": 4, "Y": 6}, "density_g_per_cm3": 8.265, "youngs_modulus_gpa": 158.561, "mean_coordination": 6.441, "mean_bond_length_angstrom": 2.129, "formation_energy_ev_per_atom": -3.687, "static_dielectric_constant": 19.163, "refractive_index": 2.042, "tauc_gap_ev": 5.543, "bulk_modulus_gpa": 137.833, "shear_modulus_gpa": 60.599, "electronic_dielectric_constant": 4.057, "hse06_gap_between_levels_at_gamma_ev": 5.41, "failures": [], "structure_from_the_learned_potential": {"cubic_cell_side_angstrom": 10.658, "positions_angstrom": {"Hf": [[10.606, 3.28, 3.471], [0.666, 8.365, 10.559], [5.05, 7.474, 6.675], [9.05, 1.119, 5.159], [5.767, 0.01, 9.711], [3.267, 2.097, 8.555], [2.51, 4.106, 6.111], [5.723, 1.314, 6.694], [6.326, 5.59, 1.079], [8.956, 5.648, 9.369], [7.546, 8.818, 5.318], [1.84, 5.672, 8.756], [3.925, 7.707, 0.109], [2.611, 9.48, 8.14], [0.069, 1.991, 8.308], [0.046, 9.719, 3.163], [6.309, 3.269, 4.154], [5.234, 4.743, 8.703], [4.854, 8.368, 3.314], [8.67, 10.075, 8.404], [8.299, 4.317, 6.586], [3.99, 3.035, 0.936], [10.047, 0.793, 0.638], [7.485, 2.659, 9.587]], "O": [[0.257, 4.861, 9.725], [2.48, 9.28, 10.116], [4.487, 10.365, 2.952], [3.012, 8.243, 1.927], [5.368, 1.464, 4.738], [7.767, 4.83, 4.597], [6.717, 1.254, 0.301], [9.809, 0.715, 7.052], [3.295, 3.832, 9.755], [0.61, 2.405, 10.298], [1.694, 3.331, 4.413], [5.772, 4.991, 3.02], [4.37, 0.133, 8.009], [10.511, 1.184, 3.724], [7.29, 4.465, 8.604], [5.395, 7.279, 1.647], [6.775, 3.008, 6.184], [8.925, 8.713, 7.024], [9.201, 5.937, 7.384], [5.246, 2.486, 2.487], [8.94, 10.27, 1.807], [1.494, 9.252, 6.455], [9.073, 1.329, 9.623], [1.284, 5.636, 6.66], [8.034, 6.258, 2.315], [1.79, 0.709, 8.42], [1.957, 10.359, 4.02], [7.094, 0.871, 8.259], [9.329, 9.778, 4.575], [7.802, 2.038, 3.639], [4.182, 4.054, 4.663], [3.955, 7.972, 8.408], [4.927, 9.46, 0.33], [10.189, 5.34, 3.726], [4.849, 6.027, 10.196], [0.64, 4.478, 1.641], [2.685, 1.938, 1.979], [3.558, 5.188, 7.568], [6.315, 8.859, 7.012], [8.812, 7.228, 4.765], [9.671, 7.357, 10.142], [1.59, 3.253, 7.74], [3.71, 8.712, 5.251], [3.612, 2.252, 6.503], [0.889, 10.314, 1.313], [8.869, 3.978, 0.003], [7.432, 6.486, 10.415], [9.904, 2.542, 1.639], [7.3, 0.205, 5.726], [10.291, 9.9, 9.687], [7.415, 9.419, 9.869], [9.625, 3.126, 5.367], [3.39, 4.725, 2.034], [4.006, 1.296, 10.388], [5.992, 5.853, 7.15], [9.217, 3.246, 8.019], [1.089, 8.031, 4.278], [5.957, 3.811, 0.118], [3.528, 6.49, 3.848], [5.373, 2.65, 8.432], [1.161, 7.617, 8.48], [2.061, 6.681, 0.036], [10.583, 8.001, 1.859], [5.949, 7.512, 4.84], [6.828, 9.145, 3.202]], "Si": [[10.525, 3.707, 0.419], [8.668, 5.948, 3.786], [4.188, 5.11, 3.4], [2.162, 9.068, 4.988]], "Y": [[3.344, 1.628, 4.021], [6.586, 0.572, 2.509], [8.208, 8.2, 1.044], [1.549, 6.421, 2.451], [3.073, 10.53, 1.267], [10.572, 7.418, 6.367]]}}, "structure_relaxed_by_dft": {"cubic_cell_side_angstrom": 10.624, "positions_angstrom": {"Hf": [[10.57, 3.26, 3.5], [0.684, 8.351, 10.555], [5.022, 7.3, 6.626], [8.984, 1.139, 5.163], [5.755, 10.609, 9.673], [3.23, 2.063, 8.526], [2.542, 4.132, 6.079], [5.694, 1.292, 6.669], [6.31, 5.563, 1.068], [8.941, 5.654, 9.378], [7.505, 8.763, 5.322], [1.851, 5.665, 8.72], [3.927, 7.682, 0.091], [2.583, 9.426, 8.107], [0.031, 2.072, 8.239], [0.026, 9.714, 3.174], [6.292, 3.238, 4.134], [5.201, 4.688, 8.669], [4.824, 8.334, 3.294], [8.665, 10.052, 8.386], [8.089, 4.438, 6.62], [3.974, 3.03, 0.926], [10.033, 0.787, 0.61], [7.457, 2.646, 9.537]], "O": [[0.268, 4.852, 9.695], [2.496, 9.271, 10.089], [4.478, 10.328, 2.964], [2.995, 8.215, 1.936], [5.344, 1.446, 4.712], [7.731, 4.801, 4.581], [6.7, 1.25, 0.283], [9.757, 0.732, 7.038], [3.31, 3.86, 9.657], [0.62, 2.406, 10.234], [1.709, 3.354, 4.411], [5.773, 4.967, 3.009], [4.34, 0.129, 7.981], [10.494, 1.181, 3.767], [7.245, 4.524, 8.668], [5.337, 7.218, 1.646], [6.776, 2.939, 6.158], [8.901, 8.694, 7.001], [9.182, 5.945, 7.401], [5.213, 2.463, 2.458], [8.911, 10.283, 1.821], [1.459, 9.246, 6.422], [9.059, 1.335, 9.565], [1.303, 5.646, 6.648], [8.007, 6.223, 2.313], [1.741, 0.717, 8.34], [1.969, 10.324, 3.994], [7.066, 0.84, 8.229], [9.256, 9.75, 4.563], [7.776, 2.01, 3.608], [4.192, 4.012, 4.631], [3.955, 7.943, 8.376], [4.934, 9.432, 0.375], [10.165, 5.329, 3.713], [4.885, 6.032, 10.108], [0.663, 4.479, 1.634], [2.645, 1.95, 1.971], [3.627, 5.314, 7.476], [6.294, 8.677, 7.022], [8.77, 7.189, 4.775], [9.667, 7.354, 10.114], [1.606, 3.314, 7.723], [3.693, 8.65, 5.257], [3.616, 2.295, 6.5], [0.888, 10.27, 1.312], [8.847, 3.959, 0.025], [7.427, 6.507, 10.419], [9.913, 2.522, 1.646], [7.234, 0.162, 5.722], [10.281, 9.877, 9.661], [7.409, 9.394, 9.854], [9.578, 3.126, 5.348], [3.418, 4.741, 1.99], [3.985, 1.3, 10.351], [6.093, 5.65, 6.955], [9.075, 3.26, 7.98], [1.071, 8.004, 4.264], [5.904, 3.791, 0.116], [3.492, 6.435, 3.892], [5.379, 2.622, 8.412], [1.177, 7.628, 8.455], [2.075, 6.665, 0.027], [10.524, 7.988, 1.873], [5.91, 7.452, 4.807], [6.807, 9.063, 3.153]], "Si": [[10.506, 3.695, 0.432], [8.643, 5.919, 3.78], [4.191, 5.089, 3.384], [2.152, 9.035, 4.972]], "Y": [[3.323, 1.635, 4.008], [6.572, 0.542, 2.476], [8.189, 8.187, 1.084], [1.529, 6.397, 2.463], [3.062, 10.496, 1.288], [10.539, 7.4, 6.349]]}}, "run_times": ["melt and quench on the learned potential PET-MAD-S 1.6 (with VASP's single points, to correct its pressure), 6 runs (96 to 102 atoms): 4,410 to 7,072 s each on 4 vCPUs (AMD EPYC).", "r²SCAN+rVV10 relaxation in VASP, 6 runs (96 to 102 atoms): 265 to 920 s each on 16 vCPUs (AMD EPYC, Intel Xeon).", "r²SCAN response to a field in VASP, 4 runs (96 to 102 atoms): 950 to 1,262 s each on 16 vCPUs (AMD EPYC, Intel Xeon).", "r²SCAN+rVV10 force constants in VASP, 4 runs (96 to 102 atoms): 527 to 805 s each on 16 vCPUs (AMD EPYC, Intel Xeon).", "r²SCAN+rVV10 elastic constants in VASP, 6 runs (96 to 102 atoms): 937 to 3,769 s each on 16 vCPUs (AMD EPYC, Intel Xeon).", "HSE06 levels in VASP, 4 runs (96 to 102 atoms): 276 to 357 s each on 16 vCPUs (AMD EPYC).", "r²SCAN optical spectrum in VASP, 4 runs (96 to 102 atoms): 806 to 1,593 s each on 16 vCPUs (AMD EPYC)."]}